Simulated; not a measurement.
{"formula": "Sb2O5", "space_group": "Cmmm", "property": "Bader charges", "method": {"name": "r²SCAN, with Bader's analysis of the density", "program": "our DFT code", "known_error": "In our tests on over 100 crystals, our DFT code's and VASP's mean charges of an element differed by 0.01 e in the median, and by about 0.3 e at most, in perchlorates, where our DFT code's match a calculation with all the electrons."}, "notes": ["A Bader charge is not an oxidation state: in a salt it's usually smaller, and in an alloy it also counts how the atoms share the space.", "Our own script averages the atoms' charges, and gives any maximum of the density on a bond between two like atoms of a non-metal or metalloid to those atoms.", "The values leave out spin–orbit coupling."], "caution": "The crystal's structure or ground state is in some doubt; see the notes after the results.", "structure": {"cell": {"a": 3.906, "b": 12.808, "c": 3.787}, "sites": [["Sb", "4i", 0, 0.1479, 0], ["O", "2a", 0, 0, 0], ["O", "4i", 0, 0.3124, 0], ["O", "4j", 0, 0.1523, 0.5]], "relaxed_in": "r²SCAN", "starting_structure": "a calculated one from the Materials Project"}, "values": {"mean_charges_e": {"Sb": 3.23, "O": -1.29}, "mean_basin_volumes_Å3": {"Sb": 8.9, "O": 14.9}}, "ground_state": {"method": "r²SCAN", "program": "our DFT code", "energy_above_hull_meV_per_atom": 90, "magnetic_order": "none"}, "notes_on_the_results": {"notes": ["The basins leave out 3% of the cell, where the density is under 0.001 electrons per bohr³.", "The remaining notes are on the crystal's structure and ground state.", "The crystal's relaxation began in space group Pmmn with 14 atoms in the primitive cell, and ended within 0.03 Å of the higher symmetry of space group Cmmm.", "The crystal lies 90 meV per atom above another structure of this formula, a measured one (COD 9011205) in space group C2/c.", "In r²SCAN, a gap as narrow as this crystal's is often half the real one, or less."]}, "run_times": {"this_property": ["Our DFT code, r²SCAN single point with Bader charges (7 atoms, 400 k-points): 11 s on 4 vCPUs (AMD EPYC)."]}}